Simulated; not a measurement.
{"series": "surface segregation, as the face changes (dopant: Ga; its sublattice: cation sites; crystal: AlN; cover: H)", "what_changes": "the face", "about": "These values are gathered from the members' own records, and the series may have further members that aren't given here. A pair of members is compared in the methods that have both. The methods disagree on it if two put it in opposite orders, each by more than any stated margin, and it's otherwise too close to tell if one is within that margin. Signs are counted likewise. A percentage is null where the mean size is within the margin. Agreement between methods doesn't show that they're right.", "quantities": [{"quantity": "the segregation energy from a deep layer to the lowest site in the outermost layer of the atoms that it replaces, with any cover left in place, in eV", "methods_and_checks": ["Plane-wave PAW DFT on slabs in VASP 6.6.1, with no zero-point terms. The structures were relaxed with r²SCAN+rVV10, and any other method is a single point on those. This sort of step missed our check against measurements. Against 6 measured segregation enthalpies on Si(001) and Ge(001), r²SCAN+rVV10 was off by 0.29 eV on average (53% of their mean size), and too low in 4. On the same structures the error was 0.30 eV (53%) in HSE06-D3(BJ), 0.26 eV (47%) in rev-vdW-DF2, 0.28 eV (51%) in RPBE. Of 9 differences over 0.3 eV between those cases, r²SCAN+rVV10 had the right sign in 8, and was off by 0.39 eV (72%) on average. The references are all one laboratory's, from growth that may not have reached equilibrium, and no compound was checked. These checks, and any counts of repeated searches, are from calculations in our DFT code, another code. On our DFT code's structures for 81 cases, VASP's barriers and energies differed from that code's by a mean 0.016 eV in r²SCAN+rVV10 (1.4% of their mean size), by 0.009 eV or less in HSE06-D3(BJ) and RPBE (under 1%), and by 0.031 eV in rev-vdW-DF2 (3%). In the 38 quickest of 64 cases that were repeated whole, r²SCAN+rVV10's values differed by a median 0.013 eV (1%). But three of those searches ended with another path or site, and had values up to fourfold, or 1.5 eV, apart. RPBE has no dispersion term, so can put a state that dispersion binds, as it does a large adsorbed molecule, far too high. The methods' agreement is therefore also counted without it. "], "members": [{"member": "(0001), with one top atom in four uncovered", "r²SCAN+rVV10": -0.65, "HSE06-D3(BJ)": -0.65, "rev-vdW-DF2": -0.63, "RPBE": -0.64}, {"member": "(0001)-2×2 with N adatoms", "r²SCAN+rVV10": -0.38, "HSE06-D3(BJ)": -0.38, "rev-vdW-DF2": -0.39, "RPBE": -0.4}], "agreement": {"margin": 0.03, "all methods but RPBE": {"on_each_member's_sign": {"agree": 2, "disagree": 0}, "on_each_pair's_order": {"agree": 1, "disagree": 0}}, "all methods": {"on_each_member's_sign": {"agree": 2, "disagree": 0}, "on_each_pair's_order": {"agree": 1, "disagree": 0}}, "HSE06-D3(BJ) against r²SCAN+rVV10": {"on_each_member's_sign": {"agree": 2, "disagree": 0}, "on_each_pair's_order": {"agree": 1, "disagree": 0}, "mean_difference": 0.0, "mean_absolute_difference_as_percent_of_the_mean_size": 0.0, "mean_absolute_difference_in_changes_between_members_as_percent_of_their_mean_size": 0.0}, "rev-vdW-DF2 against r²SCAN+rVV10": {"on_each_member's_sign": {"agree": 2, "disagree": 0}, "on_each_pair's_order": {"agree": 1, "disagree": 0}, "mean_difference": 0.005, "mean_absolute_difference_as_percent_of_the_mean_size": 2.9, "mean_absolute_difference_in_changes_between_members_as_percent_of_their_mean_size": 11.1}, "RPBE against r²SCAN+rVV10": {"on_each_member's_sign": {"agree": 2, "disagree": 0}, "on_each_pair's_order": {"agree": 1, "disagree": 0}, "mean_difference": -0.005, "mean_absolute_difference_as_percent_of_the_mean_size": 2.9, "mean_absolute_difference_in_changes_between_members_as_percent_of_their_mean_size": 11.1}}}, {"quantity": "the segregation energy from a deep layer to the lowest site in the second outermost layer of the atoms that it replaces, with any cover left in place, in eV", "methods_and_checks": ["Plane-wave PAW DFT on slabs in VASP 6.6.1, with no zero-point terms. The structures were relaxed with r²SCAN+rVV10, and any other method is a single point on those. This sort of step missed our check against measurements. Against 6 measured segregation enthalpies on Si(001) and Ge(001), r²SCAN+rVV10 was off by 0.29 eV on average (53% of their mean size), and too low in 4. On the same structures the error was 0.30 eV (53%) in HSE06-D3(BJ), 0.26 eV (47%) in rev-vdW-DF2, 0.28 eV (51%) in RPBE. Of 9 differences over 0.3 eV between those cases, r²SCAN+rVV10 had the right sign in 8, and was off by 0.39 eV (72%) on average. The references are all one laboratory's, from growth that may not have reached equilibrium, and no compound was checked. These checks, and any counts of repeated searches, are from calculations in our DFT code, another code. On our DFT code's structures for 81 cases, VASP's barriers and energies differed from that code's by a mean 0.016 eV in r²SCAN+rVV10 (1.4% of their mean size), by 0.009 eV or less in HSE06-D3(BJ) and RPBE (under 1%), and by 0.031 eV in rev-vdW-DF2 (3%). In the 38 quickest of 64 cases that were repeated whole, r²SCAN+rVV10's values differed by a median 0.013 eV (1%). But three of those searches ended with another path or site, and had values up to fourfold, or 1.5 eV, apart. RPBE has no dispersion term, so can put a state that dispersion binds, as it does a large adsorbed molecule, far too high. The methods' agreement is therefore also counted without it. "], "members": [{"member": "(0001), with one top atom in four uncovered", "r²SCAN+rVV10": 0.01, "HSE06-D3(BJ)": 0.01, "rev-vdW-DF2": 0.0, "RPBE": 0.0}, {"member": "(0001)-2×2 with N adatoms", "r²SCAN+rVV10": -0.25, "HSE06-D3(BJ)": -0.23, "rev-vdW-DF2": -0.24, "RPBE": -0.28}], "agreement": {"margin": 0.03, "all methods but RPBE": {"on_each_member's_sign": {"agree": 1, "disagree": 0, "too_close_to_tell": 1}, "on_each_pair's_order": {"agree": 1, "disagree": 0}}, "all methods": {"on_each_member's_sign": {"agree": 1, "disagree": 0, "too_close_to_tell": 1}, "on_each_pair's_order": {"agree": 1, "disagree": 0}}, "HSE06-D3(BJ) against r²SCAN+rVV10": {"on_each_member's_sign": {"agree": 1, "disagree": 0, "too_close_to_tell": 1}, "on_each_pair's_order": {"agree": 1, "disagree": 0}, "mean_difference": 0.01, "mean_absolute_difference_as_percent_of_the_mean_size": 7.7, "mean_absolute_difference_in_changes_between_members_as_percent_of_their_mean_size": 7.7}, "rev-vdW-DF2 against r²SCAN+rVV10": {"on_each_member's_sign": {"agree": 1, "disagree": 0, "too_close_to_tell": 1}, "on_each_pair's_order": {"agree": 1, "disagree": 0}, "mean_difference": 0.0, "mean_absolute_difference_as_percent_of_the_mean_size": 7.7, "mean_absolute_difference_in_changes_between_members_as_percent_of_their_mean_size": 7.7}, "RPBE against r²SCAN+rVV10": {"on_each_member's_sign": {"agree": 1, "disagree": 0, "too_close_to_tell": 1}, "on_each_pair's_order": {"agree": 1, "disagree": 0}, "mean_difference": -0.02, "mean_absolute_difference_as_percent_of_the_mean_size": 15.4, "mean_absolute_difference_in_changes_between_members_as_percent_of_their_mean_size": 7.7}}}]}